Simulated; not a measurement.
{"formula": "CuZn3InS5", "space_group": "P1", "property": "point defect", "of": {"defect": "N on S's site", "site": ["S", "1a", 0.3657, 0.4143, 0.7971]}, "method": {"name": "DD-RSH-CAM supercell at one k-point, with the atoms held where r²SCAN left them after a search in PBEsol, and corrected for its size", "program": "VASP 6.6.1, with our DFT code for the band gap and the permittivities, and pydefect 0.10.1 for the correction", "known_error": "Four deep acceptors' levels were 0.4 to 1.2 eV deeper than measured."}, "notes": ["Only the nearest neighbours are listed, so longer bonds may be left out.", "The remaining notes are on the crystal's structure and ground state.", "r²SCAN puts Cu's and Ag's filled d levels too high, so such a compound's gap is typically 0.6 to 1.1 eV too narrow, and can close."], "caution": "Some of these results are doubtful; see the notes after them.", "structure": {"cell": {"a": 6.321, "b": 6.658, "c": 10.172, "alpha": 109.11, "beta": 90.02, "gamma": 89.97}, "sites": [["Cu", "1a", 0, 0, 0], ["Cu", "1a", 0.4993, 0.8712, 0.3973], ["Zn", "1a", 0.0033, 0.2028, 0.4015], ["Zn", "1a", 0.4972, 0.265, 0.2067], ["Zn", "1a", 0.496, 0.4629, 0.5892], ["Zn", "1a", 0.4987, 0.6697, 0.0017], ["Zn", "1a", 0.9903, 0.4022, 0.7944], ["Zn", "1a", 0.9972, 0.7995, 0.598], ["In", "1a", 0.499, 0.0616, 0.7994], ["In", "1a", 0.9978, 0.5984, 0.1997], ["S", "1a", 0.3627, 0.9988, 0.0099], ["S", "1a", 0.3657, 0.4143, 0.7971], ["S", "1a", 0.3674, 0.7907, 0.5868], ["S", "1a", 0.3694, 0.1957, 0.3999], ["S", "1a", 0.3907, 0.6001, 0.2006], ["S", "1a", 0.8624, 0.88, 0.4077], ["S", "1a", 0.8675, 0.2478, 0.1984], ["S", "1a", 0.8677, 0.6714, 0.9895], ["S", "1a", 0.8672, 0.4698, 0.5974], ["S", "1a", 0.8913, 0.0678, 0.8014]], "relaxed_in": "r²SCAN", "starting_structure": "a calculated one from the Materials Project"}, "values": {"host_band_gap_eV": 2.89, "stable_charges": [0, -1], "further_charges_may_be_stable": true, "transition_levels": [{"charges": "0/-1", "above_valence_band_eV": 1.46, "below_conduction_band_eV": 1.43}]}, "ground_state": {"method": "r²SCAN", "program": "our DFT code", "energy_above_hull_meV_per_atom": 11, "magnetic_order": "none"}, "notes_on_the_results": {"notes": ["Charges from +1 to −1 were calculated, in a supercell of 80 atoms whose images lie 12.0 Å apart. There, at one mean-value k-point, away from Γ, VASP relaxed twelve defect structures with PBEsol, and then, with r²SCAN, the best at each charge that the defect held. A relaxation stops, often at its first step in the second functional, once it is predicted to gain under 4 meV more in the first or 8 meV in the second, and that gain is counted. One that runs out of steps may have up to 50 meV left. The size correction (after Kumagai and Oba) uses a static permittivity of 8.9 to 9.6 by axis. Of three sites it is on the one that is lowest at a charge of −1, by 0.33 and 0.69 eV in PBEsol. Its other charges were started only there, and on another site its levels may differ. Of the ten sites that S has, only three were calculated.", "VASP then ran DD-RSH-CAM on two of the defect's structures and on the perfect cell, with the atoms held. Those are the states that were stable in r²SCAN or might become so, and the hybrid hasn't tested any other charge. The valence-band top is the perfect cell's highest level, moved by r²SCAN's step from its k-point to the true top, and the gap of 2.9 eV is DD-RSH-CAM's by our DFT code. DD-RSH-CAM's share of exact exchange falls from 100% at short range to 16% at long range, which is the inverse of the crystal's electronic permittivity, and is half way between at 0.4 Å. In our tests DD-RSH-CAM gives Cu₂O its measured gap, but makes those of CuCl, CuBr and CuI 0.5 to 0.8 eV too wide.", "As the Fermi level rises through the gap, the defect's charge goes from 0 to −1. (0/−1) lies 1.46 eV above the valence-band top and 1.43 eV below the conduction-band bottom. No positive state was found to be stable in the gap (but no starting structure put a second hole into the first one's distortion).", "Counting from the valence-band top, the study from r²SCAN's energies, in HSE06's gap of 2.2 eV, has (0/−1) at 0.33 eV. That puts (0/−1) 1.85 eV below HSE06's conduction-band bottom. That study's energy at a charge of 0 isn't plain r²SCAN's, whose self-interaction tends to spread a carrier. The trapped hole's energy is taken from its orbital, as calculated in the same structure without that carrier.", "At a charge of −1, it has 3 Zn at 1.99 Å and 1 In at 2.14 Å, where S had 3 Zn at 2.38 Å and 1 In at 2.50 Å. At a charge of 0, with one unpaired electron and 93% of the atoms' spin on one Cu, it has 3 Zn at 1.99 Å and 1 In at 2.12 Å, where S had 3 Zn at 2.38 Å and 1 In at 2.50 Å.", "With self-interaction taken out, the study in r²SCAN traps a hole 0.33 eV from the valence-band top, at a charge of 0. Methods can differ by half an eV or more on such a carrier, even on one structure."]}, "run_times": {"this_property": ["Our DFT code, r²SCAN DFPT permittivity and Born charges with their ground state (20 atoms, 60 k-points, further k-points of its own for the field's response): 3.7 min on 16 vCPUs (AMD EPYC).", "Our DFT code, RPA@r²SCAN dielectric matrix at one q-point with its ground state (20 atoms, 2 k-points, 1,687 empty bands, 150 eV screening cutoff): 49 s on 16 vCPUs (Intel Xeon).", "Our DFT code, DD-RSH-CAM single point (20 atoms, 36 k-points): 4.5 min on 32 vCPUs (AMD EPYC).", "Our DFT code, r²SCAN single point (20 atoms, 24 k-points): 15 s on 4 vCPUs (AMD EPYC 9R45).", "Our DFT code, HSE06 single point (20 atoms, 36 k-points): 3.3 min on 32 vCPUs (AMD EPYC).", "Our DFT code, r²SCAN single point with band energies (20 atoms, 75 k-points, bands at 4 k-points): 21 s on 16 vCPUs (AMD EPYC).", "Our DFT code, r²SCAN DFPT Γ-point phonons, permittivity and Born charges with their ground state (20 atoms, 60 k-points, further k-points of its own for the field's response): 7.4 min on 16 vCPUs (AMD EPYC).", "pydefect, finite-size charge corrections, 15 runs: 1 to 3 s each on 4 vCPUs, summing to 32 s.", "Its runs, timed or not, include those on the perfect crystal, and the semilocal search for the defect's structures."]}}